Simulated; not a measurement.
{"formula": "BiCuO(AsO4)", "space_group": "P-1", "property": "refractive index and optical absorption", "method": {"name": "r²SCAN by independent particles, moved to HSE06's gap, without excitons, local fields, phonons or spin–orbit coupling", "program": "dft", "known_error": "We have no test on magnets, and in our tests on 54 other crystals with direct gaps over 1.2 eV, it missed the refractive index measured below the gap by 3% on average."}, "notes": ["The onsets share the error of HSE06's gap. In our tests on nine magnetic oxides of copper, HSE06's gap was always wider than the measured one, by 1.4 eV on average.", "The remaining notes are on the crystal's structure and ground state.", "r²SCAN binds monovalent Cu in oxides too weakly against divalent Cu and the metal, by about 0.1 eV for each Cu atom in our test against measurement. So it makes Cu₂O unstable against CuO and Cu, though the real one is stable.", "r²SCAN can choose the wrong magnetic order, or give one to a crystal that really has none."], "caution": "Some of these results are doubtful; see the notes after them.", "structure": {"cell": {"a": 5.139, "b": 6.821, "c": 7.382, "alpha": 112.71, "beta": 98.39, "gamma": 105.97}, "sites": [["Bi", "2i", 0.0977, 0.027, 0.2592], ["Cu", "2i", 0.3317, 0.7448, 0.8778], ["As", "2i", 0.3486, 0.6064, 0.3064], ["O", "2i", 0.079, 0.37, 0.2671], ["O", "2i", 0.2339, 0.7222, 0.1607], ["O", "2i", 0.2767, 0.0422, 0.0193], ["O", "2i", 0.3655, 0.4489, 0.7489], ["O", "2i", 0.442, 0.7931, 0.5589]], "relaxed_in": "r²SCAN", "starting_structure": "a calculated one from the Open Quantum Materials Database"}, "values": {"refractive_index_at_long_wavelengths": 1.95, "electronic_permittivity": 3.79, "refractive_index_at_589_nm": 1.99, "refractive_index_at_589_nm_by_polarisation": {"at 15° from c": 1.94, "at 51° from b": 2.0, "at 23° from a": 2.03}, "birefringence_at_long_wavelengths": 0.081, "birefringence_at_589_nm": 0.09, "abbe_number": 32, "onset_of_direct_absorption_at_1_per_μm_eV": 3.96, "onset_above_band_gap_eV": 0.09, "onset_of_direct_absorption_at_10_per_μm_eV": 4.34, "direct_absorption_at_589_nm_per_μm": 0, "efficiency_of_an_ideal_solar_cell_0.5_μm_thick_by_direct_absorption_percent": 0.0}, "ground_state": {"method": "r²SCAN", "program": "dft", "energy_above_hull_meV_per_atom": 35, "magnetic_order": "antiferromagnetic"}, "notes_on_the_results": {"notes": ["Every transition is moved up by 2.39 eV, which makes the least direct gap 3.91 eV, as in HSE06. The band gap in HSE06 is 3.87 eV, and without phonons nothing is absorbed between the two.", "The transition across r²SCAN's least direct gap is forbidden or nearly so: its Kane energy 2|p|²/m is under 0.01 eV. No transition at that point up to 3.0 eV higher has a mean Kane energy of 1 eV.", "The polarisations' onsets lie close together: their spread, from where one reaches 1 per μm to where all do, is 0.04 eV.", "Up to 11 eV, the mean ε₂, smoothed by 0.1 eV, has peaks of 0.97 at 4.4 eV and 4.2 at 8.6 eV.", "The shift exceeds the gap that it corrects, so the strength of the absorption near the edge is uncertain. Where that absorption is strong, the index is uncertain too, even at long wavelengths. In a magnet one shift for all transitions is crude, and those within an ion's own shell, which colour many such crystals, are missing. If p, d or f levels of Bi form a band edge, spin–orbit coupling mixes them, which can brighten a weak or forbidden transition, though not one that parity forbids.", "The remaining notes are on the crystal's structure and ground state.", "Without a U, the gap in r²SCAN of a compound with moments on an open d shell can be several times too narrow."]}, "run_times": {"this_property": ["HSE06 single point with band energies (32 atoms, 18 k-points, bands at 8 k-points, spin-polarised): 1.7 min on 16 vCPUs (AMD EPYC).", "r²SCAN single point with independent-particle optics (32 atoms, 120 k-points, 253 bands, k·p interpolation between the k-points, spin-polarised): 2.8 min on 16 vCPUs (AMD EPYC).", "r²SCAN single point with independent-particle optics (32 atoms, 120 k-points, 1 k-point for the optics, 46 empty bands, spin-polarised): 81 s on 16 vCPUs (AMD EPYC).", "Together these used 94 vCPU-minutes."]}}